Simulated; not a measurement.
{"step": "TiI* → Ti* + I*", "face": "TiN(100)", "about": "Part of a network of reactions for the thermal atomic layer deposition of TiN on itself. The slab was cut from the crystal at rev-vdW-DF2's lattice (a = 4.230 Å), and is 6.4 Å thick, with its lowest 50% of atoms held and N and Ti outermost. In rev-vdW-DF2 it had the lowest surface energy of 6 endings with the film's own formula, of 6 low-index faces that aren't polar, each in its smallest cell. In rev-vdW-DF2's tests of this slab with Cl, CO and an adatom, a finer k-mesh than the energies' moved an energy of adsorption by up to 0.03 eV (1.4%), a wider cell (where the site was the same) by 0.010 eV (0.5%), and more held layers by 0.12 eV (6.2%), where the percentages are of those energies' mean size. Its low work function can bring the program's warning of density in the vacuum, but 7.5 Å more vacuum moved the energies of NH₃, NH₂ and Br by under 0.001 eV (0.1% of their binding). Vibrations are taken on a rigid slab, so by the reduced mass the stretch of a bond to one of its N, other than H's, can be a quarter or more too low.", "method": "Plane-wave PAW DFT in our DFT code. rev-vdW-DF2 made the structures and vibrations, from starts that learned potentials proposed, and r²SCAN+rVV10, optB88-vdW and RPBE are single points on those structures. optB88-vdW is close kin to rev-vdW-DF2, so their agreement shows little, and RPBE has no dispersion, so it binds large fragments too weakly. A star marks what is adsorbed. Each fragment is alone in its cell on a clean face, where a film that grows is crowded and rough. Energies are electronic, with no zero-point energy unless they say so. The slab is Ti48N48, with its lowest 48 atoms held, in a cell of 1.07 nm² by 22.5 Å, with a dipole correction. Its k-mesh is 2×2 shifted for structures and 3×3 for energies, which are extrapolated from a Gaussian smearing of 0.2 eV. Each energy had a search for lower electronic states. rev-vdW-DF2's also tested for a magnet, and the other methods have spin only where it found one. Wavenumbers are with the slab held still, so by the reduced mass the stretch of a bond to one of its atoms is too low, by up to about half where that atom is much the lighter. Reactants and products are each at their lowest found, and apart, from runs that aren't among those timed here. Atoms count as bonded within 1.22 times the sum of their covalent radii plus 0.1 Å, and hollows of different stacking aren't told apart.", "search": "The learned potential PET-MAD began 18 scans and 40 guesses with the bonds half made, and refined the lowest, which it also tried at 24 other places. Another learned potential climbed from 32 copies of the lowest tops. DFT tried 4 of the lowest paths, and a lower one may exist. Moves between sites and conformers are taken to be faster than the step. One calculator jumped between all these structures, which is the likely cause of any warning on its trajectory's energy.", "known_errors": ["Against 15 barriers of small molecules on Ru, Rh, Ir and NiAl, derived from measurements (three are those of functionals that match molecular beams, one of them RPBE), the mean absolute error was 0.41 eV (46% of the mean size) in rev-vdW-DF2, 0.50 (55%) in r²SCAN+rVV10, 0.35 (39%) in optB88-vdW and 0.16 (18%) in RPBE. On average rev-vdW-DF2 put the 7 from the gas 0.56 eV (77%) too low, the 5 splittings on the surface 0.29 eV (31%) too low and the 3 recombinations 0.28 eV (22%) too high. In rev-vdW-DF2, 29 differences between them of over 0.2 eV (0.87 on average) were 58% off, and 86% had the right sign. So rev-vdW-DF2 missed our pass mark (0.2 eV and 25%, with differences under 50% off and 85% right in sign). RPBE met it. Trends between faces are barely tested. No measured case had a halogen, a precursor or a large ligand, or was on Mo or a silicide.", "In all 26 whole reactions that were checked against tabulated enthalpies (of metal halides, carbonyls and RuO₄), all four methods put the way from the gaseous precursor to the film too far uphill, by a mean 1.6 to 1.9 eV a molecule (47% to 57% of the mean size). Their spread doesn't show this error, and how it's shared among the steps is unknown.", "A random 162 steps were searched again on PET-MAD alone, about three times as hard and from another seed. In rev-vdW-DF2 its top was over 0.1 eV lower (about 14% of a typical barrier) in 24, and that much higher in 11. Only 10 of the lower ones were converged saddles that lead to the products, and those were at most 0.5 eV lower.", "As a test of the program alone, VASP made r²SCAN+rVV10 single points on the same structures for 1099 steps of smaller fragments without spin. Its barriers differed from our DFT code's by a mean 0.004 eV (0.6% of their mean size), and by at most 0.03."], "outcome": "The top is a saddle that was converged on DFT's forces, with a negative curvature along its mode. DFT relaxations from its two sides gave the structures before and after it. Those could stop at 0.05 eV/Å, so either may be a shelf and no true minimum.", "top_above_the_reactants_eV": {"rev-vdW-DF2": 0.83, "r²SCAN+rVV10": 1.1, "optB88-vdW": 0.84, "RPBE": 0.99, "range": "0.27 eV, 29% of their mean size (0.27 eV without RPBE)"}, "reaction_energy_eV": {"rev-vdW-DF2": 0.89, "r²SCAN+rVV10": 1.15, "optB88-vdW": 0.89, "RPBE": 1.0, "range": "0.26 eV, 26% of their mean size (0.26 eV without RPBE)", "signs": "agree"}, "rates": {"about": "By transition-state theory, at kT/h over the highest in free energy of the top and the two sides, with no tunnelling, diffusion or count of equivalent paths. Where two fragments meet, a constant is per site, and is to be multiplied by both coverages. The adsorbate's atoms vibrate harmonically on a rigid slab, with imaginary modes and those under 50 cm⁻¹ raised to that, which understates the entropy of what is loosely bound.", "°C": [200, 300, 400], "forward": {"rev-vdW-DF2_zero_point_change_to_the_top_eV": 0.0, "rev-vdW-DF2_prefactor_over_the_top_at_300_°C_per_s": "5.8e+11", "log10_rate_constant_per_s": {"rev-vdW-DF2": [2.9, 4.4, 5.5], "r²SCAN+rVV10": [0.0, 2.1, 3.5], "optB88-vdW": [2.8, 4.4, 5.5], "RPBE": [1.2, 3.0, 4.3], "range": [2.9, 2.3, 2.0], "range_without_RPBE": [2.9, 2.3, 2.0]}}, "backward": {"rev-vdW-DF2_zero_point_change_to_the_top_eV": 0.0, "rev-vdW-DF2_prefactor_over_the_top_at_300_°C_per_s": "1.5e+12", "log10_rate_constant_per_s": {"rev-vdW-DF2": [12.8, 12.7, 12.6], "r²SCAN+rVV10": [12.8, 12.7, 12.6], "optB88-vdW": [12.8, 12.7, 12.6], "RPBE": [12.4, 12.3, 12.3], "range": [0.4, 0.4, 0.3], "range_without_RPBE": [0.0, 0.0, 0.0]}}}, "in_rev-vdW-DF2": {"apart": {"TiI*": "Ti to 1 N and 4 Ti; I to 1 Ti", "Ti*": "Ti to 2 N and 2 Ti", "I*": "I to 1 Ti"}, "along_the_path": {"before": {"eV_against_the_top_on_the_structures_mesh": -0.85, "parting_Ti1–I2_Å": 2.77, "bonded": "Ti to 2 N and 2 Ti; I to 1 Ti"}, "top": {"eV_against_the_top_on_the_structures_mesh": 0.0, "parting_Ti1–I2_Å": 4.74, "bonded": "Ti to 2 N and 2 Ti; I to 1 Ti"}, "after": {"eV_against_the_top_on_the_structures_mesh": -0.03, "parting_Ti1–I2_Å": 5.46, "bonded": "Ti to 2 N and 2 Ti; I to 1 Ti"}}, "at_the_top": {"bonds_to_the_slab_Å": {"Ti1–N(s)": [2.0, 2.02], "Ti1–Ti(s)": [2.44, 2.46], "I2–Ti(s)": [2.93]}, "bader_charge_e": 0.21, "bader_charges_e": {"Ti1": 0.85, "I2": -0.65}, "work_function_eV": {"clean": 3.17, "with_it": 3.93}, "d_band_centre_of_the_bonded_atoms_when_clean_eV": 0.79, "largest_move_of_a_slab_atom_Å": 0.21, "wavenumbers_cm-1": "9i 39 94 163 201 312", "structure_Å": "Ti1 0.00 0.00 1.60; I2 -1.31 4.41 2.75; Ti(s) -1.43 0.89 -0.17; Ti(s) 1.43 -0.99 -0.14; N(s) 0.78 1.13 0.14; N(s) -0.77 -1.20 0.16; Ti(s) -2.06 4.93 -0.04"}}, "notes": ["In rev-vdW-DF2, r²SCAN+rVV10, optB88-vdW the top lies below the reactants or the products, so the barrier is only the rise to the higher of those."], "run_times": ["a search for a fragment's poses with the learned potential PET-MAD (98 atoms): 104 s on 16 vCPUs (AMD EPYC).", "a search for a step's saddles with the learned potential PET-MAD (98 atoms): 786 s on 16 vCPUs (AMD EPYC).", "rev-vdW-DF2 search for a saddle and its ends in our DFT code, with the learned potential PET-MAD choosing the steps, 2 runs (98 atoms): 807 to 2,197 s each on 16 vCPUs (AMD EPYC, Intel Xeon).", "rev-vdW-DF2 relaxation of a slab in our DFT code (96 atoms): 72 s on 16 vCPUs (Intel Xeon).", "rev-vdW-DF2 single point on a slab in our DFT code, with a search for lower electronic states, 3 runs (96 to 98 atoms): 50 to 833 s each on 16 vCPUs (AMD EPYC, Intel Xeon).", "r²SCAN+rVV10 single point on a slab in our DFT code, with a search for lower electronic states, 2 runs (96 to 98 atoms): 131 to 530 s each on 16 vCPUs (AMD EPYC, Intel Xeon).", "optB88-vdW single point on a slab in our DFT code, with a search for lower electronic states, 2 runs (96 to 98 atoms): 71 to 105 s each on 16 vCPUs (Intel Xeon).", "RPBE single point on a slab in our DFT code, with a search for lower electronic states, 2 runs (96 to 98 atoms): 47 to 107 s each on 16 vCPUs (Intel Xeon).", "searches for saddles and their ends with a learned potential, and not DFT (98 atoms): 9 s on one shared H100.", "rev-vdW-DF2 force constants of an adsorbate by finite differences in our DFT code (98 atoms): 296 s on 16 vCPUs (AMD EPYC)."]}